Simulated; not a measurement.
{"formula": "Si3N4", "space_group": "P31c", "property": "point defect", "of": {"defect": "Al on Si's site", "site": ["Si", "6c", 0.0863, 0.8329, 0.2921]}, "method": {"name": "r²SCAN supercell at one k-point, searched from several starting structures in PBEsol, corrected for its size, and set against HSE06's band edges, with the energies of the states that are stable or nearly so from a larger supercell of 168 atoms", "program": "VASP 6.6.1, with our DFT code for the band edges and the permittivity, and pydefect 0.10.1 for the correction", "known_error": "Twenty-four acceptors' levels were 0.26 eV from measured ones on average, and mostly too deep, and localised holes were up to 0.8 eV too deep; formation energies were 0.5 eV off for Schottky and Frenkel pairs, nearly all in halides, and a like calculation of neutral oxygen vacancies was 0.8 eV off; those tests had no larger supercell, with which 21 acceptors' error fell from 0.22 to 0.16 eV."}, "notes": ["Only the nearest neighbours are listed, so longer bonds may be left out. An element's sites are numbered in the order in which the structure lists them. HSE06 often makes so wide a gap too narrow, by a few tenths of an eV or, in the widest, by over 2 eV, so levels may lie further from one edge or both than is given, and one just inside the true gap may be missed. The edges' error also passes into the formation energies of charged states, and of those with a shallow or localised carrier.", "The remaining notes are on the crystal's structure and ground state.", "The gap in r²SCAN is typically 20 to 30% too narrow, by our tests."], "caution": "Some of these results are doubtful; see the notes after them.", "values": {"host_band_gap_eV": 6.13, "stable_charges": [0, -1], "further_charges_may_be_stable": true, "transition_levels": [{"charges": "0/-1", "above_valence_band_eV": 1.12, "below_conduction_band_eV": 5.02, "kind": "hole localised at the defect"}], "formation_energy_with_fermi_level_at_valence_band_top_eV": {"0": 1.97, "-1": 3.08}, "formation_energy_with_fermi_level_in_mid_gap_eV": 0.02, "growth_for_these_energies": {"favours_the_defect": "most", "chemical_potentials_from_elements_at_0_K_eV": {"Al": -2.23, "Si": -1.61}, "in_equilibrium_with": ["N₂ gas at 1000 K and 1 bar", "solid AlN from the Materials Project"]}, "unpaired_electrons": {"0": 1, "-1": 0}, "capture_of_a_carrier": {"charge_before": 0, "captures": "electron", "zero_phonon_line_eV": 5.02, "relaxation_energy_eV": 0.76, "mean_phonon_energy_meV": 91, "huang_rhys_factor": 8.3, "classical_barrier_to_nonradiative_capture_eV": 5.99, "emission_peak_if_radiative_eV": 4.26, "emission_width_at_300_K_eV": 0.64}}, "structure": {"cell": {"a": 7.752, "c": 5.62}, "sites": [["Si", "6c", 0.082, 0.5125, 0], ["Si", "6c", 0.0863, 0.8329, 0.2921], ["N", "2a", 0, 0, 0.2927], ["N", "2b", "1/3", "2/3", 0.9444], ["N", "6c", 0.0034, 0.6852, 0.0386], ["N", "6c", 0.0455, 0.3902, 0.2727]], "relaxed_in": "r²SCAN", "starting_structure": "a calculated one from the Materials Project"}, "ground_state": {"method": "r²SCAN", "program": "our DFT code", "energy_above_hull_meV_per_atom": 0, "magnetic_order": "none"}, "notes_on_the_results": {"notes": ["Charges from +1 to −1 were calculated, in a supercell of 84 atoms whose images lie 9.6 Å apart. There, at one mean-value k-point, away from Γ, VASP relaxed 30 defect structures with PBEsol, and then, with r²SCAN, the best at each charge that the defect held. A relaxation stops, often at its first step in the second functional, once it is predicted to gain under 4 meV more in the first or 8 meV in the second, and that gain is counted. One that runs out of steps may have up to 50 meV left. The size correction (after Kumagai and Oba) uses a static permittivity of 7.6 to 7.8 by axis. Each of two sites of Si had its own search through the charges. The numbers here are for the site Si2, on which the defect costs least in r²SCAN, to within 0.05 eV, at a charge of 0.", "Aligned by the mean electrostatic potential, HSE06's valence-band top lies 0.70 eV below r²SCAN's, and its conduction-band bottom 0.10 eV above r²SCAN's, whose gap is 5.33 eV with the supercell's settings. Unless it is said below, a deep level stays put while those edges move, so its depth changes by that edge's shift.", "With r²SCAN, VASP also relaxed the states that are stable or nearly so in a larger supercell, of 168 atoms whose images lie 13.4 Å apart, and corrected them likewise. That changed their energies by −0.02 eV at 0, 0.00 eV at 0 with the hole trapped and −0.01 eV at −1. The results include those changes, while the structures, the relaxation that follows a capture and any other state's energy are the first cell's. Counting from the valence-band top, the first cell alone gave (0/−1) at 1.13 eV.", "At the level (0/−1) the hole is localised on a single N (one with 1 Al and 2 Si neighbours). Its energy is taken from the orbital that it empties, in the distorted cell with that orbital filled, since r²SCAN would spread it out, and moves with the valence-band top from r²SCAN to HSE06. It isn't known whether the defect can turn positive, since no starting structure put a second hole into the first one's distortion.", "At a charge of −1, it has 4 N at 1.82 Å, where Si had 4 N at 1.73 Å. At a charge of 0 the defect has the localised hole. 55% of its orbital is on one N, with 29% in all on two more N nearby. The first N's 2 bonds to Si, of 1.69 Å, lengthen by 0.07 Å, and its bond to Al, of 1.82 Å, lengthens by 0.06 Å. Farther out, two N at 2.82 Å move most, by 0.12 Å inwards.", "At a charge of 0 the defect can capture an electron from the conduction-band bottom, which frees 5.02 eV. The atoms then move, by 1.0 amu^½ Å in mass-weighted distance, and give 0.76 eV to phonons, so the emission peaks at 4.26 eV. Of that relaxation, 0.23 eV is the correction for the cell's size, mostly for the ions' polarisation beyond it. The motion and its forces are only those within the cell. By the forces that set off that motion, the phonons' mean energy is 91 meV, and so the Huang–Rhys factor is 8.3. That makes the band 0.62 eV wide at half its height in the cold, and 0.64 eV at 300 K. The two states' parabolas cross 6.0 eV up, which is the classical barrier to capture without light. Any error in HSE06's gap passes into these energies. Stiff modes rule the phonons' mean energy, so the Huang–Rhys factor is a lower bound. The electron is taken from its band's edge, though by this method it first traps itself in this crystal, by 0.36 eV, which would lower the zero-phonon line by as much. In our tests in GaN, this method's emission peaks were 0.15 to 0.9 eV too low.", "The levels on the other site are only for information, and are from r²SCAN's energies in the first supercell, counted from HSE06's valence-band top. On Si1 it costs 0.03 eV more in mid-gap, and has (0/−1) at 0.97 eV.", "By this method a hole also traps itself in the perfect crystal, by perhaps 0.29 eV, so no more than the rest of its depth binds it to the defect.", "With the Fermi level at the valence-band top, the formation energy is 3.18 eV at a charge of +1. By these runs that charge is never stable, and in a larger cell the defect may not keep it.", "N₂ is taken as no richer than at 1000 K and 1 bar, and all else is at 0 K. With the Fermi level less than 3.05 eV below the conduction-band bottom its energy is below zero, so it would form until it had pushed the Fermi level back.", "Another form of this crystal is 3 meV per atom lower, so this one may be unstable to a distortion that this supercell can't hold."]}, "run_times": {"this_property": ["Our DFT code, r²SCAN single point (28 atoms, 36 k-points): 8 s on 4 vCPUs (AMD EPYC).", "Our DFT code, HSE06 single point with band energies (28 atoms, 24 k-points, bands at 1 k-point): 51 s on 16 vCPUs (AMD EPYC).", "Our DFT code, r²SCAN single point with band energies (28 atoms, 80 k-points, bands at 4 k-points): 10 s on 4 vCPUs (AMD EPYC).", "Our DFT code, r²SCAN DFPT Γ-point phonons, permittivity and Born charges with their ground state (28 atoms, 36 k-points, 36-point k-mesh for the density and further k-points of its own for the field's response): 52 s on 16 vCPUs (AMD EPYC).", "pydefect, finite-size charge corrections, 38 runs: 2 to 4 s each on 4 vCPUs (AMD EPYC), summing to 82 s.", "Its runs, timed or not, include those on the perfect crystal, and any on an element, but not those behind its hull of competing phases."]}}